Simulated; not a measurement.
{"formula": "Y2ScZr", "space_group": "Amm2", "property": "altermagnetism and spin splitting", "method": {"name": "r²SCAN", "program": "dft", "known_error": "Its classing of a given order agreed with a second analysis for all 137 antiferromagnets in our tests, so it is as sure as the calculated order and structure."}, "notes": ["The remaining notes are on the crystal's structure and ground state.", "r²SCAN can give a metal moments that are too large, or that the real one lacks, and can choose the wrong order."], "structure": {"cell": {"a": 5.243, "b": 3.422, "c": 12.703}, "sites": [["Y", "2a", 0, 0, 0], ["Y", "2b", 0.5, 0, 0.3378], ["Sc", "2a", 0, 0, 0.7251], ["Zr", "2b", 0.5, 0, 0.608]], "relaxed_in": "r²SCAN", "starting_structure": "a calculated one from the Alexandria database"}, "values": {"is_altermagnet": false, "largest_spin_moment_within_a_sphere_μB": 0.37}, "ground_state": {"method": "r²SCAN", "program": "dft", "energy_above_hull_meV_per_atom": 89, "magnetic_order": "antiferromagnetic"}, "notes_on_the_results": {"notes": ["In the calculated order, spins are parallel out to 6.26 Å, and opposed in all of the Zr–Zr pairs at 6.58 Å and in none at 6.84 Å. The real crystal's pattern can be another.", "It isn't an altermagnet, since a translation takes one spin's atoms to the other's, which makes the two spins' bands the same at every k-point. None of the orders that were searched is one."]}}